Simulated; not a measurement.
{"formula": "Cs2TlCuF6", "space_group": "I4/mmm", "property": "magnetic ground state among collinear orders", "method": {"name": "r²SCAN+U (U = 3 eV on Cu)", "program": "dft", "known_error": "It can choose the wrong order, or give one to a crystal that really has none, and on three antiferromagnets of divalent Cu in our tests, r²SCAN with a U made the strongest coupling 1.3 to 1.9 times the measured one. Its competing phases and elements may have used any of our builds. Put on one zero, their energies agreed within 0.13 meV per atom in nine of ten, but about one magnetic run in fifty ended in another state."}, "notes": ["The moments are spins alone, and a site's is that within a sphere whose radius is about 0.4 of its atom's shortest bond.", "A label such as F1 counts that element's sites, in the structure's order.", "The values with spin–orbit coupling rest on a further run, with no atom moved and the spins started along c. All the others leave it out.", "In our tests on five chlorides and bromides, the gap in r²SCAN with a U was up to 1.5 eV too narrow. We have tested no fluoride, whose gap may be several eV too narrow.", "Where Cu is beyond divalent, the gap and the moments can be false: r²SCAN with a U gave both to LaCuO₃, whose films are paramagnetic metals (Wang et al., arXiv:2504.07369, 2025).", "With a U, an order of the d orbitals can distort a crystal far more than it really does."], "caution": "Some of these results are doubtful; see the notes after them.", "structure": {"cell": {"a": 6.189, "c": 9.234}, "sites": [["Cs", "4d", 0, 0.5, 0.25], ["Tl", "2a", 0, 0, 0], ["Cu", "2b", 0, 0, 0.5], ["F", "4e", 0, 0, 0.2518], ["F", "8h", 0.2783, 0.2783, 0]], "relaxed_in": "r²SCAN+U (U = 3 eV on Cu)", "starting_structure": "a calculated one from the Open Quantum Materials Database"}, "values": {"magnetic_order": "antiferromagnetic", "kind_of_order_is_decided_in_this_method": true, "net_moment_μB_per_formula_unit": 0.0, "site_moments_μB": {"Tl": [0.15, -0.15], "Cu": [0.75, -0.75], "F1": [0.1, -0.1]}, "with_spin_orbit": {"sizes_of_spin_moments_μB": {"Cu": 0.75}}, "without_it_on_the_same_k_points": {"sizes_of_spin_moments_μB": {"Cu": 0.75}}, "list_of_orders": [{"order": "the ground state's order (spins opposed in none of the Cu–Cu pairs at 6.19 Å and all at 6.36 Å)", "energy_meV_per_magnetic_atom": -42}, {"order": "parallel spins", "energy_meV_per_magnetic_atom": 0}, {"order": "spins opposed in half of the Cu–Cu pairs at 6.19 Å and half at 6.36 Å", "energy_meV_per_magnetic_atom": 58}, {"order": "spins opposed in all of the Cu–Cu pairs at 6.19 Å and half at 6.36 Å", "energy_meV_per_magnetic_atom": 75}]}, "ground_state": {"method": "r²SCAN+U", "program": "dft", "energy_above_hull_meV_per_atom": 56}, "notes_on_the_results": {"notes": ["By their coarse meshes of k-points, the list's energies can be several meV off.", "The crystal's relaxation began in space group Fm-3m with 10 atoms in the primitive cell, and didn't keep that symmetry.", "Spins are parallel out to 6.19 Å, and opposed in all of the Cu–Cu pairs at 6.36 Å and in none at 8.75 Å. The spins form alternating (001) layers, 4.6 Å apart. In the usual cubic axes of the undistorted crystal, they are (100) layers. With its spins parallel, the net moment is 0.29 μB per formula unit, which counts the spin outside the spheres too.", "This is the lowest state found from five collinear starts. The list's distances and energies, per Cu, are from rougher runs with fewer k-points, on the structure relaxed from parallel spins. With the full k-points, and relaxed only where that promised a gain, this state lies 40 meV per Cu below parallel spins. Relaxing this order promised next to no gain, so its structure is the one to which the parallel start relaxed. The list leaves out the state without moments, which lies at +490.", "The electrons with a U may settle in several states, and this is the lowest that a search found in this cell. The orbitals with a U have less symmetry than the starting structure, and the atoms were free to follow. A run that starts from free atoms' orbitals, with high parallel spins, ends instead in a metal. That lies 10 meV per atom above the lowest state that a search of the orbitals finds, with both on a starting guess that a learned potential had relaxed and DFT hadn't."]}}